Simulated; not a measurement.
{"formula": "V2Pd8Pt", "space_group": "C2/m", "property": "magnetic ground state among collinear orders", "method": {"name": "r²SCAN", "program": "dft", "known_error": "On metals of V to Ni other than oxides and halides in our tests, it told rightly whether a magnet has a net moment or is an antiferromagnet in 82 of 96, made strong magnets' net moments 14% too large on average, and gave moments to 13 of 22 that have no magnetic order. Its competing phases and elements may have used any of our builds. Put on one zero, their energies agreed within 0.13 meV per atom in nine of ten, but about one magnetic run in fifty ended in another state."}, "notes": ["The moments are spins alone, and a site's is that within a sphere whose radius is about 0.4 of its atom's shortest bond.", "A label such as Pd2 counts that element's sites, in the structure's order.", "The values with spin–orbit coupling rest on a further run, with no atom moved and the spins started along c. All the others leave it out.", "The polarisation is averaged over about 0.1 eV.", "Moments that are too large can reverse the polarisation's sign, as they do in iron.", "In our tests r²SCAN made most magnetic metals' net moments too large, a few by over half. A weak moment can be several times too large, and even a large one may not be real."], "caution": "Some of these results are doubtful; see the notes after them.", "structure": {"cell": {"a": 13.9, "b": 3.918, "c": 6.168, "beta": 105.99}, "sites": [["V", "4i", 0.2753, 0, 0.3565], ["Pd", "4i", 0.0981, 0, 0.4584], ["Pd", "4i", 0.1821, 0, 0.9129], ["Pd", "4i", 0.356, 0, 0.7985], ["Pd", "4i", 0.452, 0, 0.2711], ["Pt", "2a", 0, 0, 0]], "relaxed_in": "r²SCAN", "starting_structure": "a calculated one from the Alexandria database"}, "values": {"magnetic_order": "ferromagnetic", "kind_of_order_is_decided_in_this_method": true, "net_moment_μB_per_formula_unit": 3.2, "magnetisation_T": 0.23, "site_moments_μB": {"V": 1.51, "Pd2": -0.04, "Pd4": -0.06, "Pt": -0.09}, "spin_polarisation_at_fermi_level_percent": 35, "with_spin_orbit": {"sizes_of_spin_moments_μB": {"V": 1.5}, "net_spin_moment_μB_per_formula_unit": 3.24}, "without_it_on_the_same_k_points": {"sizes_of_spin_moments_μB": {"V": 1.51}, "net_spin_moment_μB_per_formula_unit": 3.22}, "list_of_orders": [{"order": "parallel spins", "energy_meV_per_magnetic_atom": 0}, {"order": "spins opposed in none of the V–V pairs at 2.86 Å, all at 4.69 Å and none at 6.00 Å", "energy_meV_per_magnetic_atom": 3.1}, {"order": "spins opposed in none of the V–V pairs at 2.86 Å, none at 4.69 Å and all at 6.00 Å", "energy_meV_per_magnetic_atom": 8.7}, {"order": "spins opposed in none of the V–V pairs at 2.86 Å, half at 4.69 Å and all at 6.00 Å", "energy_meV_per_magnetic_atom": 10.7}, {"order": "spins opposed in all of the V–V pairs at 2.86 Å, all at 4.69 Å and none at 6.00 Å", "energy_meV_per_magnetic_atom": 68}]}, "ground_state": {"method": "r²SCAN", "program": "dft", "energy_above_hull_meV_per_atom": 54}, "notes_on_the_results": {"notes": ["By their coarse meshes of k-points, the list's energies can be several meV off.", "This is the lowest state found from 14 collinear starts. The list's distances and energies, per V, are from rougher runs with fewer k-points, on the structure relaxed from parallel spins. With the two compared states relaxed and with the full k-points, the best other state lies 4.0 meV per V higher. The list leaves out further states, from +12.7 up."]}}